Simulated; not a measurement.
{"series": "Reduction of Cr(VI) with n × chloride, at a net charge of −1, to Cr(III), with a proton for each electron", "what_changes": "the number of ligands, n", "about": "These values are gathered from the members' own records, and the series may have further members that aren't given here. A pair of members is compared in the methods that have both. The methods disagree on it if two put it in opposite orders, each by more than any stated margin, and it's otherwise too close to tell if one is within that margin. Signs are counted likewise. A percentage is null where the mean size is within the margin. Agreement between methods doesn't show that they're right.", "quantities": [{"quantity": "standard potential against the hydrogen electrode, in V, with 12 outer waters", "methods_and_checks": ["Single points in def2-TZVPD and SMD water, with any CCSD(T) in a local approximation (DLPNO) and near its basis limit, on B3LYP-D4's structures and vibrations of the lowest forms that a learned potential proposed, at 25 °C. Any CCSD(T) has ωB97M-V's outer waters. All methods share their arrangements, which scatter by about 6 kJ/mol a solute, so small differences between members may be chance. Against 76 potentials that were measured, or follow from measured constants, ωB97M-V's values with 12 outer waters were 0.20 V off on average (34% of their mean size), with a mean error of +0.12. The other methods' average misses were: PBE0-D3(BJ) 0.19, r²SCAN-D4 0.31, CCSD(T) 0.08 (on 12). Between like-charged cases that differ only in the ion or the ligand, the 104 changes were off by 35% of their measured mean size, and 96% of the 83 of 0.2 V or more had the right sign. Within one oxidation state, the 46 changes were off by 14% of their measured mean size, and 100% of the 35 of 0.2 V or more had the right sign. The check of ωB97M-V, whose marks were 0.3 V, 50% and 85%, was passed."], "members": [{"member": "n = 1", "note": "[CrO₃Cl]⁻ + 2 H₂O + 3 H⁺ + 3 e⁻ ⇌ [CrCl(OH)₃(H₂O)₂]⁻.", "ωB97M-V": 1.5, "PBE0-D3(BJ)": 1.32, "r²SCAN-D4": 0.83}, {"member": "n = 2", "note": "[CrO₂Cl₂(OH)]⁻ + H₂O + 3 H⁺ + 3 e⁻ ⇌ [CrCl₂(OH)₂(H₂O)₂]⁻. Its record lists a doubt.", "ωB97M-V": 1.78, "PBE0-D3(BJ)": 1.62, "r²SCAN-D4": 1.1}], "agreement": {"margin": 0.05, "all methods": {"on_each_member's_sign": {"agree": 2, "disagree": 0}, "on_each_pair's_order": {"agree": 1, "disagree": 0}}, "PBE0-D3(BJ) against ωB97M-V": {"on_each_member's_sign": {"agree": 2, "disagree": 0}, "on_each_pair's_order": {"agree": 1, "disagree": 0}, "mean_difference": -0.17, "mean_absolute_difference_as_percent_of_the_mean_size": 10.4, "mean_absolute_difference_in_changes_between_members_as_percent_of_their_mean_size": 7.1}, "r²SCAN-D4 against ωB97M-V": {"on_each_member's_sign": {"agree": 2, "disagree": 0}, "on_each_pair's_order": {"agree": 1, "disagree": 0}, "mean_difference": -0.675, "mean_absolute_difference_as_percent_of_the_mean_size": 41.2, "mean_absolute_difference_in_changes_between_members_as_percent_of_their_mean_size": 3.6}}}, {"quantity": "standard potential against the hydrogen electrode, in V, with no outer waters", "methods_and_checks": ["Single points in def2-TZVPD and SMD water, with any CCSD(T) in a local approximation (DLPNO) and near its basis limit, on B3LYP-D4's structures and vibrations of the lowest forms that a learned potential proposed, at 25 °C. Each species' form was chosen by ωB97M-V, allowing for outer waters, and so needn't be its lowest without them, or in another method. Against 76 potentials that were measured, or follow from measured constants, ωB97M-V's values with no outer waters were 0.47 V off on average (83% of their mean size), with a mean error of +0.43. The other methods' average misses were: PBE0-D3(BJ) 0.36, r²SCAN-D4 0.27, LC-ωPBE-D3(BJ) 0.44, CCSD(T) 0.29 (on 12). Between like-charged cases that differ only in the ion or the ligand, the 104 changes were off by 29% of their measured mean size, and 99% of the 83 of 0.2 V or more had the right sign. Within one oxidation state, the 46 changes were off by 18% of their measured mean size, and 100% of the 35 of 0.2 V or more had the right sign. The check of ωB97M-V, whose marks were 0.3 V, 50% and 85%, was missed."], "members": [{"member": "n = 1", "note": "[CrO₃Cl]⁻ + 2 H₂O + 3 H⁺ + 3 e⁻ ⇌ [CrCl(OH)₃(H₂O)₂]⁻.", "ωB97M-V": 1.17, "PBE0-D3(BJ)": 0.98, "r²SCAN-D4": 0.49, "LC-ωPBE-D3(BJ)": 1.07}, {"member": "n = 2", "note": "[CrO₂Cl₂(OH)]⁻ + H₂O + 3 H⁺ + 3 e⁻ ⇌ [CrCl₂(OH)₂(H₂O)₂]⁻. Its record lists a doubt.", "ωB97M-V": 1.58, "PBE0-D3(BJ)": 1.43, "r²SCAN-D4": 0.91, "LC-ωPBE-D3(BJ)": 1.51}], "agreement": {"margin": 0.05, "all methods": {"on_each_member's_sign": {"agree": 2, "disagree": 0}, "on_each_pair's_order": {"agree": 1, "disagree": 0}}, "PBE0-D3(BJ) against ωB97M-V": {"on_each_member's_sign": {"agree": 2, "disagree": 0}, "on_each_pair's_order": {"agree": 1, "disagree": 0}, "mean_difference": -0.17, "mean_absolute_difference_as_percent_of_the_mean_size": 12.4, "mean_absolute_difference_in_changes_between_members_as_percent_of_their_mean_size": 9.8}, "r²SCAN-D4 against ωB97M-V": {"on_each_member's_sign": {"agree": 2, "disagree": 0}, "on_each_pair's_order": {"agree": 1, "disagree": 0}, "mean_difference": -0.675, "mean_absolute_difference_as_percent_of_the_mean_size": 49.1, "mean_absolute_difference_in_changes_between_members_as_percent_of_their_mean_size": 2.4}, "LC-ωPBE-D3(BJ) against ωB97M-V": {"on_each_member's_sign": {"agree": 2, "disagree": 0}, "on_each_pair's_order": {"agree": 1, "disagree": 0}, "mean_difference": -0.085, "mean_absolute_difference_as_percent_of_the_mean_size": 6.2, "mean_absolute_difference_in_changes_between_members_as_percent_of_their_mean_size": 7.3}}}]}